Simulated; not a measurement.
{"formula": "Ag3In4", "space_group": "P-3", "property": "orbital make-up of the electronic states", "method": {"name": "r²SCAN, with Löwdin's projections of the states", "program": "our DFT code", "known_error": "In our tests on 61 crystals, our DFT code and VASP agreed within 0.05 eV on a centre and 1 point on a share nine times in ten, but another choice of orbitals often changes a share by 10 to 60% of itself, and typically moves a centre by 0.1 eV, or by 0.3 for an early metal's d and 0.7 for a metal's p."}, "notes": ["Our DFT code projects the states on free atoms' orbitals, made orthogonal by Löwdin's method, and our own script averages over energy, so counts and shares are approximate.", "A shell's centre is the mean energy of the middle 80% of its filled states, over all its element's atoms, and its marks are the means around their 10% and 90% points. Its count includes its share of the bonds, so a formally empty shell has one too.", "Energies are from the Fermi level, and states are counted down to −12 eV, or −17 for In 5s and In 5p. A shell may have gaps between its marks, so its centre is a mean and needn't be a level. Weight in a distant band can pull a mark far out, and the centre too.", "Densities of states are of both spins, and are converged to about 5%, except beside narrow peaks and in dips. Those at the Fermi level are averaged over about 0.1 eV, so beside a steep edge they take in its tail.", "The rest of the states lies in shells that aren't named, such as most elements' outer s, or in no orbital, as between the atoms. Most metals' empty p shells aren't projected on, so their neighbours' counts and shares take in part of that weight.", "These states are calculated without spin–orbit coupling, which would split In 5p."], "structure": {"cell": {"a": 12.174, "c": 3.592}, "sites": [["Ag", "1a", 0, 0, 0], ["Ag", "2d", "1/3", "2/3", 0.2861], ["Ag", "6g", 0.1276, 0.4217, 0.2663], ["In", "6g", 0.0254, 0.7877, 0.2452], ["In", "6g", 0.127, 0.6246, 0.7803]], "relaxed_in": "r²SCAN", "starting_structure": "a calculated one from the Alexandria database"}, "values": {"filled_shells": {"Ag 4d": {"electrons_per_atom": 9.8, "centre_eV": -5.33, "lower_mark_eV": -6.3, "upper_mark_eV": -4.3}, "In 5s": {"electrons_per_atom": 1.3, "centre_eV": -5.12, "lower_mark_eV": -8.3, "upper_mark_eV": -1.1}, "In 5p": {"electrons_per_atom": 2.0, "centre_eV": -3.45, "lower_mark_eV": -7.4, "upper_mark_eV": -0.6}}, "states_at_the_fermi_level_per_eV_per_atom": 0.3, "mean_states_per_eV_per_atom_in_ranges_from_the_fermi_level": {"−1.5 to 0 eV": 0.33, "−0.3 to 0 eV": 0.31, "0 to 0.3 eV": 0.31, "0 to 1.5 eV": 0.35}, "shares_at_the_fermi_level_percent": {"In 5p": 61, "In 5s": 21, "Ag 4d": 6, "the rest": 11}, "states_at_the_fermi_level_per_eV_per_atom_of_its_element": {"Ag 4d": 0.044, "In 5s": 0.11, "In 5p": 0.33}}, "ground_state": {"method": "r²SCAN", "program": "our DFT code", "energy_above_hull_meV_per_atom": 63, "magnetic_order": "none"}, "notes_on_the_results": {"notes": ["Within 1.5 eV of the Fermi level the density of states, per eV and atom and averaged over about 0.1 eV, is highest (0.41) at +0.55 eV. Within 1.5 eV of the Fermi level it is lowest (0.30) at +0.05 eV."]}, "run_times": {"this_property": ["Our DFT code, r²SCAN single point with density of states (21 atoms, 160 k-points, 882-point k-mesh for the density of states): 2.6 min on 16 vCPUs (Intel Xeon)."]}}